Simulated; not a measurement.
{"formula": "AgI4", "space_group": "P1", "property": "spin–orbit splittings at the band edges", "method": {"name": "r²SCAN with spin–orbit coupling", "program": "dft", "known_error": "In our tests on 11 semiconductors with no atom heavier than tellurium, r²SCAN's split-off energies were typically 5% under the measured ones (in Carrier and Wei, arXiv:cond-mat/0403409), while its gaps are usually too narrow, and its spin splittings have had only one test against measurement (Sakano et al., arXiv:1205.3005)."}, "notes": ["The bands, and so the gap, were made self-consistent with spin–orbit coupling, with no atom moved.", "Coordinates of k are in the reciprocal axes of the conventional cell.", "The remaining notes are on the crystal's structure and ground state.", "r²SCAN+rVV10 puts Cu's and Ag's filled d levels too high, so such a compound's gap is typically 1 to 2 eV too narrow, and can close.", "With spin–orbit coupling a gap in r²SCAN+rVV10 is usually too narrow, so it needn't be nearer the real one than the gap without."], "caution": "The crystal's structure or ground state is in some doubt; see the notes after the results.", "structure": {"cell": {"a": 4.486, "b": 7.81, "c": 11.791, "alpha": 79.81, "beta": 71.98, "gamma": 85}, "sites": [["Ag", "1a", 0, 0, 0], ["Ag", "1a", 0.1752, 0.8215, 0.5138], ["I", "1a", 0.127, 0.6956, 0.8912], ["I", "1a", 0.5178, -0.1193, 0.6655], ["I", "1a", 0.2597, 0.4726, 0.4743], ["I", "1a", 0.8764, 0.3377, 0.7101], ["I", "1a", 0.495, 0.2117, 0.9671], ["I", "1a", 0.7302, 0.5283, 0.1366], ["I", "1a", 0.8772, 0.8184, 0.2445], ["I", "1a", 1.0293, 1.097, 0.35]], "relaxed_in": "r²SCAN+rVV10", "starting_structure": "a calculated one from the Alexandria database"}, "values": {"r²SCAN_gap_without_the_coupling_eV": 1.12, "r²SCAN_gap_with_the_coupling_eV": 0.94, "valence_top_at": "near k = (0.1, 0.33, 0.31)", "conduction_bottom_at": "near k = (0.5, 0.42, 0.96)", "valence_spin_splitting_meV": 55, "conduction_spin_splitting_meV": 6, "conduction_spin_splitting_coefficient_α_eV_Å": 0.11}, "ground_state": {"method": "r²SCAN+rVV10", "program": "dft", "energy_above_hull_meV_per_atom": 16, "magnetic_order": "none"}, "notes_on_the_results": {"notes": ["Without the coupling, neither edge is a threefold level that lies clear of the other bands, so no split-off energy is given.", "Spins at the valence edge: the band's two branches lie 55 meV apart, with their spins roughly along [3 2 −3]. The edge is a valley away from the k-points at which time reversal makes them meet, so it has no linear coefficient. Of such points the band comes nearest to the edge at the zone-boundary point k = (0, 0.5, 0), 41 meV lower, near which its branches part by 2αk, with α of 0.28 eV Å roughly along [2 1 3], 0.12 roughly along [3 1 −1], and 0.06 at right angles to both.", "Spins at the conduction edge: the band's two branches lie 6.0 meV apart. The edge lies 0.068 Å⁻¹ from the zone-boundary point k = (0.5, 0.5, 1), where time reversal makes them meet, and 1.5 meV lower than the band there. Near that point they part by 2αk, with a linear coefficient α of 0.11 eV Å roughly along [3 0 −2] and next to nothing across it. The edge's offset is partly in a direction with less splitting, and parts the levels only as 0.032 Å⁻¹ would at the largest α. The spins keep mostly to one axis, roughly along [2 −3 2]. Their component along it makes up 98% of their squared length, with each direction of k weighted by its splitting squared. Rashba's pattern makes up 38% of the spins' squared length, with the same weights.", "The remaining notes are on the crystal's structure and ground state.", "The crystal's relaxation moved far from the starting structure."]}, "run_times": {"this_property": ["r²SCAN single point (10 atoms, 30 k-points): 38 s on 4 vCPUs (Intel Xeon).", "r²SCAN single point (10 atoms, 108 k-points): 28 s on 16 vCPUs (Intel Xeon).", "r²SCAN single point with band energies, 3 runs (10 atoms, 30 k-points): from 18 s (bands at 66 k-points) to 48 s (bands at 125 k-points) on 16 vCPUs (Intel Xeon), summing to 84 s.", "r²SCAN single point with band energies (10 atoms, 30 k-points, bands at 15 k-points): 46 s on 4 vCPUs (Intel Xeon).", "r²SCAN+SOC single point with band energies (10 atoms, 30 k-points, with a search for the band edges over many further k-points): 2.2 min on 16 vCPUs (Intel Xeon).", "Together these used 71 vCPU-minutes."]}}